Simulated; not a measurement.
{"formula": "BaNd2PdO5", "space_group": "P4/mbm", "property": "electronic permittivity and Born charges", "method": {"name": "HSE06 perturbation theory, with the ions held, on the structure from r²SCAN", "program": "our DFT code", "known_error": "In our tests of HSE06 on 19 crystals without moments, the electronic permittivity was typically 2% from the measured one, and at worst 35% too low, but no tested crystal had 4f in the core."}, "notes": ["The indices and the reflectance, at normal incidence, hold well below the gap and above the vibrations, and the polarisability is by Clausius and Mossotti's relation. A single permittivity is a mean over directions, and the single index and the reflectance follow from the mean electronic permittivity. The principal indices are listed lowest first, and the birefringence is their spread.", "Tensors have x along a and y in the plane of a and b, and a Born tensor is that of the atom at its site's listed position, with a row for each direction of the field. An element's sites are numbered in the structure's order.", "The structure's stability wasn't tested in HSE06.", "The remaining notes are on the crystal's structure and ground state.", "Nd is calculated as trivalent, with its 4f electrons held in the core, so their moment and levels are left out. Its PAW file is pslibrary's, regenerated with an added f projector that was set by agreement with VASP.", "The gap in r²SCAN is usually too narrow, but the 4f levels that are left out, above all Pr's and Tb's, can really lie inside a wide gap, and make the real one narrower still."], "structure": {"cell": {"a": 6.763, "c": 5.92}, "sites": [["Ba", "2a", 0, 0, 0], ["Nd", "4h", 0.1725, 0.6725, 0.5], ["Pd", "2d", 0, 0.5, 0], ["O", "2b", 0, 0, 0.5], ["O", "8k", 0.3594, 0.8594, 0.25]], "relaxed_in": "r²SCAN", "starting_structure": "a measured one from the Crystallography Open Database"}, "values": {"electronic_permittivity": 4.74, "refractive_index": 2.18, "principal_refractive_indices": [2.151, 2.151, 2.232], "birefringence": 0.081, "reflectance_below_the_gap": 0.137, "electronic_polarisability_Å3_per_formula_unit": 17.9, "electronic_permittivity_tensor": [[4.62, 0, 0], [0, 4.62, 0], [0, 0, 4.98]], "born_charges_e": [{"site": "Ba", "mean": 2.83, "tensor": [[2.86, -0.06, 0], [0.06, 2.86, 0], [0, 0, 2.78]]}, {"site": "Nd", "mean": 4.21, "tensor": [[4.27, 0.49, 0], [0.49, 4.27, 0], [0, 0, 4.08]]}, {"site": "Pd", "mean": 1.19, "tensor": [[0.48, -1.07, 0], [-1.07, 0.48, 0], [0, 0, 2.62]]}, {"site": "O1", "mean": -2.69, "tensor": [[-2.97, 0.3, 0], [-0.3, -2.97, 0], [0, 0, -2.14]]}, {"site": "O2", "mean": -2.44, "tensor": [[-2.23, -0.34, 0.46], [-0.34, -2.23, 0.46], [0.63, 0.63, -2.85]]}]}, "ground_state": {"method": "r²SCAN", "program": "our DFT code", "energy_above_hull_meV_per_atom": 0, "magnetic_order_without_4f_moments": "none"}, "run_times": {"this_property": ["Our DFT code, HSE06 single point (18 atoms, 3×3×3 k-mesh): 56 s on 16 vCPUs (AMD EPYC).", "Our DFT code, HSE06 DFPT permittivity and Born charges with their ground state (18 atoms, 3×3×3 k-mesh): 4.5 min on 16 vCPUs (AMD EPYC).", "Together these used 86 vCPU-minutes."]}}